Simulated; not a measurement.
{"formula": "Li5Pd6Sn", "space_group": "Cmmm", "property": "relaxed structure and formation energy", "method": {"name": "r²SCAN", "program": "dft", "known_error": "On alloys and other crystals with few anions or none in our tests, it missed measured formation enthalpies by 0.05 eV per atom and volumes by 1.5% on average. Its competing phases and elements may have used any of our builds. Put on one zero, their energies agreed within 0.13 meV per atom in nine of ten, but about one magnetic run in fifty ended in another state."}, "notes": ["A learned potential took the relaxation's first steps, and DFT finished it. No distortion of lower symmetry was looked for, except any that an order of spins or orbitals brings, so the crystal may be unstable against one.", "The values with spin–orbit coupling rest on a further run, with no atom moved. All the others leave it out.", "The hull is built from a list of measured and predicted phases of these elements, in the same method. Most of those were relaxed by a learned potential and then loosely by DFT, which in a few left the potential's cell as it was.", "In our tests the cohesive energies of 22 transition metals missed by 0.4 eV per atom on average, and a compound carries its elements' errors in proportion.", "The states at the Fermi level are averaged over about 0.1 eV.", "A label such as Li1 counts that element's sites, in the structure's order.", "The formation energy is relative to bcc Li, fcc Pd (ferromagnetic in r²SCAN, unlike the real metal; the moments lower that metal by about 10 meV per Pd atom) and grey Sn.", "Our list of phases has no other structure of this formula, so none was compared.", "r²SCAN puts grey tin, the reference for Sn, about 0.1 eV per atom too far below white tin, the metal (against the real difference in Mehl et al., arXiv:2010.07168). So a metal's formation energy can be about 0.1 eV too high for each Sn atom, as our fit to measured intermetallics also finds, with a wide scatter. That changes its energy above the hull only where elemental Sn is a competing phase."], "values": {"formation_energy_eV_per_atom": -0.502, "energy_above_hull_meV_per_atom": 0, "cohesive_energy_eV_per_atom": 3.48, "band_gap_eV": 0.0, "states_at_fermi_level_per_eV_per_atom": 0.22, "unenhanced_sommerfeld_coefficient_mJ_per_K2_per_mol_of_atoms": 0.52, "density_g_per_cm3": 7.92, "volume_Å3_per_atom": 13.84, "magnetic_order": "none", "formation_energy_with_spin_orbit_eV_per_atom": -0.498, "band_gap_with_spin_orbit_eV": 0.0, "states_at_fermi_level_with_spin_orbit_per_eV_per_atom": 0.22, "dimensions_of_bonding": 3, "is_polar": false, "nearest_neighbours_Å": {"Li–Pd": 2.55, "Pd–Sn": 2.66}, "neighbours": {"Li1": "8 Pd (4 at 2.60 and 4 at 2.61 Å), 4 Li at 3.00 Å and 2 Sn at 3.02 Å", "Li2": "8 Pd (2 at 2.55, 2 at 2.57 and 4 at 2.60 Å) and 6 Li (2 at 3.00, 2 at 3.02 and 2 at 3.07 Å)", "Li3": "8 Pd (2 at 2.58, 4 at 2.66 and 2 at 2.68 Å), 4 Li (2 at 2.97 and 2 at 3.02 Å) and 2 Sn at 3.06 Å", "Pd1": "6 Li (2 at 2.55, 2 at 2.60 and 2 at 2.68 Å), 2 Sn at 2.66 Å and 6 Pd (1 at 2.91, 4 at 3.05 and 1 at 3.14 Å)", "Pd2": "7 Li at 2.57 to 2.66 Å, 1 Sn at 2.67 Å and 6 Pd at 2.91 to 3.14 Å", "Sn": "8 Pd (4 at 2.66 and 4 at 2.67 Å) and 6 Li (2 at 3.02 and 4 at 3.06 Å)"}, "lowest_mixture_of_other_formulas": [{"formula": "Li3Pd4Sn", "space_group": "I4/mmm", "share_of_atoms": 0.667, "formation_energy_eV_per_atom": -0.547, "structure_is_from": "Alexandria"}, {"formula": "LiPd", "space_group": "P-6m2", "share_of_atoms": 0.333, "formation_energy_eV_per_atom": -0.413, "structure_is_from": "the Materials Project"}], "energy_above_that_mixture_meV_per_atom": 0}, "structure": {"cell": {"a": 4.304, "b": 12.773, "c": 6.044}, "sites": [["Li", "2a", 0, 0, 0], ["Li", "4i", 0, 0.3359, 0], ["Li", "4j", 0, 0.3301, 0.5], ["Pd", "4l", 0, 0.5, 0.2406], ["Pd", "8n", 0, 0.1696, 0.2405], ["Sn", "2d", 0, 0, 0.5]], "relaxed_in": "r²SCAN", "before_relaxation": {"source": "a calculated one from the Open Quantum Materials Database", "space_group": "Cmmm", "cell": {"a": 4.339, "b": 12.894, "c": 6.075}, "sites": [["Li", "2a", 0, 0, 0], ["Li", "4i", 0, 0.3357, 0], ["Li", "4j", 0, 0.3307, 0.5], ["Pd", "4l", 0, 0.5, 0.2406], ["Pd", "8n", 0, 0.1698, 0.241], ["Sn", "2d", 0, 0, 0.5]]}}, "notes_on_the_results": {"notes": ["The relaxed crystal is itself among the listed phases, one from OQMD.", "No lower state came from starting with parallel spins."]}, "run_times": {"relaxation_and_ground_state": ["The learned potential PET-MAD, first guess at the structure, which DFT may not use (12 atoms): 14 s on 4 vCPUs (AMD EPYC).", "r²SCAN single point, 5 runs (12 atoms): from 12 s (192 k-points, light settings) to 36 s (540 k-points) on 4 vCPUs (Intel Xeon), summing to 1.9 min.", "r²SCAN relaxation (12 atoms, 216 k-points, 8 steps): 10 s on 16 vCPUs (Intel Xeon).", "r²SCAN single point with band energies (12 atoms, 270 k-points, bands at 220 k-points): 20 s on 16 vCPUs (Intel Xeon).", "r²SCAN single point with density of states (12 atoms, 144 k-points, 1,152-point k-mesh for the density of states): 15 s on 16 vCPUs (Intel Xeon).", "r²SCAN+SOC single point with density of states (12 atoms, 144 k-points, 1,152-point k-mesh for the density of states): 45 s on 16 vCPUs (Intel Xeon).", "Together these used 33 vCPU-minutes."]}}